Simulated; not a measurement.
{"formula": "Zr5Co2Ga", "space_group": "I4/mcm", "property": "Bader charges", "method": {"name": "r²SCAN, with Bader's analysis of the density", "program": "our DFT code", "known_error": "In our tests on over 100 crystals, our DFT code's and VASP's mean charges of an element differed by 0.01 e in the median, and by about 0.3 e at most, in perchlorates, where our DFT code's match a calculation with all the electrons."}, "notes": ["Sites are numbered by element in the order of the structure's list, and are given only where an element's atoms differ by 0.05 e or more.", "A Bader charge is not an oxidation state: in a salt it's usually smaller, and in an alloy it also counts how the atoms share the space.", "Our own script averages the atoms' charges, and gives any maximum of the density on a bond between two like atoms of a non-metal or metalloid to those atoms.", "Electrons between the atoms, as in an electride, count as an atom's unless the density has a maximum there.", "The remaining notes are on the crystal's structure and ground state.", "r²SCAN puts the magnetic metals Cr, Fe and Co too low in energy beside many of their compounds, so one that has been made can seem unstable, most of all where that element is among its competing phases."], "caution": "The crystal's structure or ground state is in some doubt; see the notes after the results.", "values": {"mean_charges_e": {"Zr": 1.13, "Co": -1.88, "Ga": -1.89}, "charges_of_unlike_sites_e": {"Zr1": 1.25, "Zr2": 1.1}, "mean_basin_volumes_Å3": {"Zr": 16.8, "Co": 20.5, "Ga": 26.0}}, "structure": {"cell": {"a": 7.222, "c": 11.565}, "sites": [["Zr", "4c", 0, 0, 0], ["Zr", "16l", 0.1584, 0.6584, 0.1405], ["Co", "8h", 0.3708, 0.8708, 0], ["Ga", "4a", 0, 0, 0.25]], "relaxed_in": "r²SCAN", "starting_structure": "a calculated one from the Alexandria database"}, "ground_state": {"method": "r²SCAN", "program": "our DFT code", "energy_above_hull_meV_per_atom": 95, "magnetic_order": "antiferromagnetic"}, "notes_on_the_results": {"notes": ["The remaining notes are on the crystal's structure and ground state.", "DFT often gives a metal weak moments that the real one lacks, so this one's may not be real."]}, "run_times": {"this_property": ["Our DFT code, r²SCAN single point with Bader charges (32 atoms, 150 k-points, spin-polarised): 2.5 min on 16 vCPUs (Intel Xeon)."]}}